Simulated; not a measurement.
{"formula": "InAlAs2", "space_group": "R3m", "property": "self-trapping of a carrier as a small polaron", "of": {"carrier": "electron"}, "method": {"name": "r²SCAN+rVV10 supercell at one k-point, searched from several distortions in PBEsol, with the carrier's self-interaction avoided by taking its energy from an orbital of the distorted, neutral cell and its forces from a run with a twentieth of it", "program": "VASP 6.6.1, with our DFT code for the permittivities", "known_error": "In 34 cases in oxides and halides, of which only three were free holes, it agreed with measurement on whether a carrier traps itself."}, "notes": ["A starting distortion around a single atom was calculated for In and Al, and for no other element."], "caution": "The crystal's structure or ground state is in some doubt; see the notes after the results.", "structure": {"cell": {"a": 4.149, "c": 20.368}, "sites": [["In", "3a", 0, 0, 0], ["Al", "3a", 0, 0, 0.4989], ["As", "3a", 0, 0, 0.1293], ["As", "3a", 0, 0, 0.6186]], "relaxed_in": "r²SCAN+rVV10", "starting_structure": "a guess, made by putting other elements into another crystal's structure, and relaxing or resizing it with learned potentials"}, "values": {"trapping_energy_eV": 0.0}, "ground_state": {"method": "r²SCAN+rVV10", "program": "our DFT code", "energy_above_hull_meV_per_atom": 25, "magnetic_order": "none"}, "notes_on_the_results": {"notes": ["The supercell has 48 atoms, and its images lie 11.0 Å apart. In that cell, at one mean-value k-point, away from Γ, VASP relaxed three starting distortions with PBEsol, in which none bound the electron, and then the likeliest of them with r²SCAN+rVV10. In r²SCAN+rVV10, at that k-point, the undistorted cell's lowest empty orbital is 48% on As, 33% on Al and 19% on In, counting only what lies within spheres about the atoms, which would miss much of it if it is s-like.", "No self-trapped electron was found. From the likeliest starting structure it spread too far to count as localised in both functionals, even when the forces that it exerts on the atoms were artificially increased. So the trapping energy is given as 0. A large polaron, wider than the cell, isn't ruled out.", "The remaining notes are on the crystal's structure and ground state.", "The crystal lies 25 meV per atom above another structure of this formula, one from Alexandria in space group I-42d.", "At its size, the gap in r²SCAN+rVV10 is typically 20 to 40% too narrow, by our tests, and can be under half the real one."]}, "run_times": {"this_property": ["Our DFT code, r²SCAN single point, 2 runs (4 atoms): 5 s (108 k-points) and 5 s (392 k-points) on 4 vCPUs (AMD EPYC).", "Our DFT code, r²SCAN single point with band energies, 2 runs (4 atoms, 108 k-points): 5 s (bands at 68 k-points) and 6 s (bands at 3 k-points) on 4 vCPUs (AMD EPYC).", "Our DFT code, r²SCAN DFPT Γ-point phonons, permittivity and Born charges with their ground state (4 atoms, 256 k-points, 1,372-point k-mesh for the density and further k-points of its own for the field's response): 38 s on 16 vCPUs (AMD EPYC)."]}}